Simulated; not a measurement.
{"formula": "AlTiVO6", "space_group": "P4_2nm", "property": "relaxed structure and formation energy", "method": {"name": "r²SCAN", "program": "dft", "known_error": "On oxides and halides in our tests, it missed measured formation enthalpies by 0.07 eV per atom and volumes by 1% on average. Its competing phases and elements may have used any of our builds. Put on one zero, their energies agreed within 0.13 meV per atom in nine of ten, but about one magnetic run in fifty ended in another state."}, "notes": ["A learned potential took the relaxation's first steps, and DFT finished it. No distortion of lower symmetry was looked for, except any that an order of spins or orbitals brings, so the crystal may be unstable against one.", "The hull is built from a list of measured and predicted phases of these elements, in the same method. Most of those were relaxed by a learned potential and then loosely by DFT, which in a few left the potential's cell as it was.", "In our tests the cohesive energies of 22 transition metals missed by 0.4 eV per atom on average, and a compound carries its elements' errors in proportion.", "A label such as O1 counts that element's sites, in the structure's order.", "The formation energy is relative to fcc Al, ω-Ti (lower in r²SCAN than its usual form), bcc V and O₂ molecules.", "Our list of phases has no other structure of this formula, so none was compared.", "The gap in r²SCAN is typically 20 to 30% too narrow, by our tests."], "values": {"formation_energy_eV_per_atom": -2.938, "energy_above_hull_meV_per_atom": 76, "cohesive_energy_eV_per_atom": 6.27, "band_gap_eV": 1.41, "gap_is_direct": true, "least_direct_gap_eV": 1.41, "density_g_per_cm3": 4.24, "volume_Å3_per_atom": 9.66, "magnetic_order": "none", "dimensions_of_bonding": 3, "is_polar": true, "nearest_neighbours_Å": {"V–O": 1.79, "Al–O": 1.86, "Ti–O": 1.88}, "neighbours": {"Al": "6 O (2 at 1.86, 2 at 1.91 and 2 at 1.93 Å) [AlO₆ octahedron, angles 82 to 98°]", "Ti": "6 O (2 at 1.88, 2 at 1.97 and 2 at 2.03 Å) [TiO₆ octahedron, angles 76 to 99°]", "V": "6 O (2 at 1.79, 2 at 1.91 and 2 at 1.92 Å) [VO₆ octahedron, angles 79 to 96°]", "O1": "1 Ti at 1.88 Å, 1 Al at 1.91 Å and 1 V at 1.92 Å", "O2": "1 Al at 1.86 Å, 1 V at 1.91 Å and 1 Ti at 1.97 Å", "O3": "1 V at 1.79 Å, 1 Al at 1.93 Å and 1 Ti at 2.03 Å"}, "shortest_distances_of_other_pairs_Å": {"Al–Ti": 2.81, "Ti–V": 2.88, "Al–V": 2.88}, "lowest_mixture_of_other_formulas": [{"formula": "AlVO4", "space_group": "P-1", "share_of_atoms": 0.667, "formation_energy_eV_per_atom": -2.858, "structure_is_from": "the Materials Project"}, {"formula": "TiO2", "space_group": "I4_1/amd", "share_of_atoms": 0.333, "formation_energy_eV_per_atom": -3.326, "structure_is_from": "the Materials Project"}], "energy_above_that_mixture_meV_per_atom": 76}, "structure": {"cell": {"a": 4.503, "c": 8.572}, "sites": [["Al", "2a", 0, 0, 0], ["Ti", "2a", 0, 0, 0.3281], ["V", "2a", 0, 0, 0.6637], ["O", "4c", 0.1987, 0.1987, 0.1665], ["O", "4c", 0.1911, 0.1911, 0.8356], ["O", "4c", 0.1971, 0.1971, 0.5141]], "relaxed_in": "r²SCAN", "before_relaxation": {"source": "a guess, made by putting other elements into a known structure and scaling its cell", "space_group": "P4_2nm", "cell": {"a": 4.545, "c": 8.775}, "sites": [["Al", "2a", 0, 0, 0], ["Ti", "2a", 0, 0, 0.3308], ["V", "2a", 0, 0, 0.666], ["O", "4c", 0.1915, 0.1915, 0.1625], ["O", "4c", 0.1951, 0.1951, 0.8374], ["O", "4c", 0.2006, 0.2006, 0.4988]]}}, "notes_on_the_results": {"notes": ["Through its 6 O, Al shares edges with 1 Ti and 1 V, and corners with 4 Ti and 4 V. Through its 6 O, Ti shares edges with 1 Al and 1 V, and corners with 4 Al and 4 V. Through its 6 O, V shares edges with 1 Al and 1 Ti, and corners with 4 Al and 4 Ti.", "The TiO₂ in the mixture lies 14 meV per atom below its usual form, which is in space group P4_2/mnm (COD 9001681).", "No moments survive from a start with parallel spins.", "The band gap is direct, at Γ. The conduction bands are as low at a point near k = (0.19, 0, 0), to within 0.01 eV. Here k is in the reciprocal axes of the conventional cell."]}, "run_times": {"relaxation_and_ground_state": ["The learned potential PET-OMat, first guess at the structure, which DFT may not use (18 atoms): 11 s on 4 vCPUs (AMD EPYC).", "r²SCAN single point, 2 runs (18 atoms): 17 s (192 k-points) and 22 s (75 k-points, spin-polarised) on 4 vCPUs (AMD EPYC).", "r²SCAN relaxation (18 atoms, 75 k-points, 7 steps): 22 s on 4 vCPUs (AMD EPYC).", "r²SCAN single point with band energies, 2 runs (18 atoms, 75 k-points): 13 s (bands at 17 k-points) and 24 s (bands at 58 k-points) on 4 vCPUs (AMD EPYC).", "Together these used 7.3 vCPU-minutes."]}}